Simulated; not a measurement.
{"material": "Al0.75Sc0.25N with Y on 8.33% of the cation sites, stress-free", "series": ["Wurtzites with 4 Y on cation sites, in a cell of 48 formula units, stress-free: the host changes", "Al0.75Sc0.25N with 4 X on cation sites, in a cell of 48 formula units, stress-free: the element X changes", "Al0.75Sc0.25N with n Y on cation sites, in a cell of 48 formula units, stress-free: the number n changes"], "method": "Plane-wave PAW DFT in our DFT code, with static nuclei, in a neutral periodic cell of 48 formula units, Al32Sc12Y4N48. Structures were searched with the learned potential PET-MAD, which also proposed the steps, and relaxed on r²SCAN+rVV10's forces at the k-point (¼, ¼, ¼). Values in r²SCAN, PBEsol and LDA are each relaxed again in that functional, on its own lattice, and HSE06's are single points on the r²SCAN+rVV10 structures. Energies, gaps and charges are taken on four k-points that include Γ, after a search for lower electronic states, which also tries spin in the main method, and in the others if the gap is narrow. A gap is between the last filled and the first empty level there, a defect's included. The smooth cutoff is centred at 570 eV, or 510 eV in HSE06. The cell's size and c/a are free, and it keeps its hexagonal or cubic shape. The cations are in one fixed quasi-random arrangement. Coordinations are Hoppe's effective ones, with their weighted bond lengths. The layered structure is the wurtzite's own cell, relaxed with each column's mean buckling held at zero, so it needn't be a minimum. Rock salt and zinc blende have a quasi-random arrangement of their own. Two cells' levels are lined up by the mean electrostatic potential at their N atoms. There is no vibrational, surface or interface energy.", "known_errors": ["The checks against measurements give mean differences, for r²SCAN+rVV10 unless another method is named. Our marks were set beforehand. A value's is in brackets, and changes between compositions or stresses have to be within 50% of their size, with 80% going the right way.", "The lattice constant a, against AlScN and GaScN films: 0.8% off on 13 values (mark 1%); the changes are 31% off; 9 of 9 go the right way. This met our marks.", "The ratio c/a, against AlScN, AlBN, GaScN and ZnMgO films: 0.9% off on 20 values (mark 1.5%); the changes are 33% off; 12 of 12 go the right way. This met our marks.", "The HSE06 gap, against AlScN, AlBN, AlYN and ZnMgO films: 12% off on 13 values (mark 10%); the changes are 39% off; 7 of 8 go the right way. This missed our marks.", "The dopant's share past which rock salt is lower than wurtzite, against where it first appears in films: 33% off on 4 values (mark 25%). This missed our marks. It's 49% against 35 to 40% in AlScN, 37% against 58% in ZnMgO, and 19% against 30% in AlCrN.", "Other dopants weren't checked, nor the effects of vacancies or strain.", "VASP's r²SCAN+rVV10 differs by 1% on 7 energies (of 339 meV per formula unit on average).", "In undoped crystals, on 33 energies (of 350 meV per formula unit on average), the differences from the RPA are 3% for r²SCAN+rVV10, 5% for r²SCAN, 9% for PBEsol, 6% for LDA and 4% for HSE06.", "A doped cell's stress-free phases are searched twice, the second time harder. So a lower form may remain.", "Another quasi-random arrangement of the dopants changed 36 energies between phases by 5% on average, and 27 meV per formula unit at most."], "energy_over_the_wurtzite_phase_meV_per_formula_unit": {"layered hexagonal (held flat)": {"r²SCAN+rVV10": 123.3, "r²SCAN": 132.9, "PBEsol": 84.7, "LDA": 79.0, "HSE06": 119.4, "methods_agree_on_the_sign": "yes"}, "rock salt": {"r²SCAN+rVV10": 184.1, "r²SCAN": 228.5, "PBEsol": 102.4, "LDA": 85.4, "HSE06": 190.3, "methods_agree_on_the_sign": "yes"}, "zinc blende": {"r²SCAN+rVV10": 119.4, "r²SCAN": 118.1, "PBEsol": 112.4, "LDA": 116.5, "HSE06": 123.3, "methods_agree_on_the_sign": "yes"}}, "lowest_of_these": {"r²SCAN+rVV10": "wurtzite", "r²SCAN": "wurtzite", "PBEsol": "wurtzite", "LDA": "wurtzite", "HSE06": "wurtzite"}, "changes": {"from": "AlN with Sc on 25% of the cation sites, stress-free", "the layered hexagonal (held flat) phase's energy over the wurtzite phase's, in meV per formula unit": {"r²SCAN+rVV10": 11.7, "r²SCAN": 10.6, "PBEsol": 9.9, "LDA": 12.6, "HSE06": 9.7, "methods_agree_on_the_sign": "yes"}, "the rock salt phase's energy over the wurtzite phase's, in meV per formula unit": {"r²SCAN+rVV10": 26.4, "r²SCAN": 26.1, "PBEsol": 27.9, "LDA": 32.0, "HSE06": 30.0, "methods_agree_on_the_sign": "yes"}, "the zinc blende phase's energy over the wurtzite phase's, in meV per formula unit": {"r²SCAN+rVV10": 19.6, "r²SCAN": 19.2, "PBEsol": 19.0, "LDA": 20.0, "HSE06": 19.6, "methods_agree_on_the_sign": "yes"}, "the wurtzite phase's gap, in eV": {"r²SCAN+rVV10": -0.3, "r²SCAN": -0.31, "PBEsol": -0.26, "LDA": -0.27, "HSE06": -0.3, "methods_agree_on_the_sign": "yes"}, "the wurtzite phase's last filled and first empty levels, in eV": {"HSE06": [0.14, -0.16]}}, "phases": {"wurtzite": {"search": "PET-MAD relaxed 51 starts, of which 51 kept this phase, and r²SCAN+rVV10 refined 2.", "r²SCAN+rVV10": {"a_A": 3.284, "c_A": 5.031, "c_over_a": 1.532, "mean_u": 0.3954, "least_and_most_buckling_of_a_column_A": [0.28, 0.64], "volume_per_cation_site_A3": 23.49, "by_element": {"Al": {"coordination": 4.0, "bond_A": 1.91, "bader_charge_e": 2.49}, "Y": {"coordination": 4.1, "bond_A": 2.205, "bader_charge_e": 1.96}, "Sc": {"coordination": 4.0, "bond_A": 2.085, "bader_charge_e": 1.88}, "N": {"coordination": 3.7, "bond_A": 1.951, "bader_charge_e": -2.29}}}, "r²SCAN": {"a_A": 3.287, "c_A": 5.047}, "PBEsol": {"a_A": 3.29, "c_A": 5.014}, "LDA": {"a_A": 3.266, "c_A": 4.963}, "gap_eV": {"r²SCAN+rVV10": 3.63, "r²SCAN": 3.66, "PBEsol": 3.17, "LDA": 3.13, "HSE06": 4.51}}, "layered hexagonal (held flat)": {"r²SCAN+rVV10": {"a_A": 3.454, "c_A": 4.343, "c_over_a": 1.258, "mean_u": 0.5, "least_and_most_buckling_of_a_column_A": [0.0, 0.0], "volume_per_cation_site_A3": 22.43, "by_element": {"Al": {"coordination": 4.4, "bond_A": 1.977, "bader_charge_e": 2.5}, "Y": {"coordination": 4.9, "bond_A": 2.219, "bader_charge_e": 1.95}, "Sc": {"coordination": 4.8, "bond_A": 2.115, "bader_charge_e": 1.88}, "N": {"coordination": 4.4, "bond_A": 2.019, "bader_charge_e": -2.3}}}, "r²SCAN": {"a_A": 3.458, "c_A": 4.351}, "PBEsol": {"a_A": 3.46, "c_A": 4.327}, "LDA": {"a_A": 3.433, "c_A": 4.288}, "gap_eV": {"r²SCAN+rVV10": 1.97, "r²SCAN": 2.0, "PBEsol": 1.56, "LDA": 1.5, "HSE06": 2.77}, "last_filled_and_first_empty_levels'_shifts_from_the_wurtzite_phase_eV": {"HSE06": [1.2, -0.53]}}, "rock salt": {"search": "PET-MAD relaxed 51 starts, of which 51 kept this phase, and r²SCAN+rVV10 refined 2.", "r²SCAN+rVV10": {"a_A": 4.259, "volume_per_cation_site_A3": 19.32, "by_element": {"Al": {"coordination": 5.7, "bond_A": 2.076, "bader_charge_e": 2.52}, "Sc": {"coordination": 5.8, "bond_A": 2.174, "bader_charge_e": 1.89}, "Y": {"coordination": 5.9, "bond_A": 2.257, "bader_charge_e": 1.96}, "N": {"coordination": 5.6, "bond_A": 2.108, "bader_charge_e": -2.31}}}, "r²SCAN": {"a_A": 4.266}, "PBEsol": {"a_A": 4.256}, "LDA": {"a_A": 4.222}, "gap_eV": {"r²SCAN+rVV10": 1.58, "r²SCAN": 1.61, "PBEsol": 1.1, "LDA": 1.02, "HSE06": 2.34}, "last_filled_and_first_empty_levels'_shifts_from_the_wurtzite_phase_eV": {"HSE06": [1.06, -1.1]}}, "zinc blende": {"search": "PET-MAD relaxed 51 starts, of which 51 kept this phase, and r²SCAN+rVV10 refined 2.", "r²SCAN+rVV10": {"a_A": 4.561, "volume_per_cation_site_A3": 23.72, "by_element": {"Al": {"coordination": 4.0, "bond_A": 1.916, "bader_charge_e": 2.48}, "Sc": {"coordination": 4.0, "bond_A": 2.074, "bader_charge_e": 1.86}, "Y": {"coordination": 4.0, "bond_A": 2.204, "bader_charge_e": 1.95}, "N": {"coordination": 3.7, "bond_A": 1.956, "bader_charge_e": -2.28}}}, "r²SCAN": {"a_A": 4.568}, "PBEsol": {"a_A": 4.562}, "LDA": {"a_A": 4.525}, "gap_eV": {"r²SCAN+rVV10": 3.05, "r²SCAN": 3.08, "PBEsol": 2.63, "LDA": 2.62, "HSE06": 3.82}, "last_filled_and_first_empty_levels'_shifts_from_the_wurtzite_phase_eV": {"HSE06": [-0.07, -0.75]}}}, "r²SCAN+rVV10_structure_of_the_wurtzite_phase": {"cell_A": [[9.851, 0.0, 0.0], [0.0, 11.375, 0.0], [0.0, 0.0, 10.063]], "fractional_positions": {"Al": "0.0006 0.0029 0.0016; 0.1614 0.2475 0.0115; 0.9996 0.1594 0.2523; 0.1627 0.4041 0.2539; 0.9938 0.9980 0.5016; 0.1549 0.2454 0.4978; 0.9971 0.1514 0.7519; 0.0012 0.4912 0.0127; 0.1601 0.9242 0.2568; 0.9978 0.5034 0.5039; 0.1582 0.7549 0.5143; 0.9896 0.6714 0.7531; 0.1602 0.9198 0.7474; 0.3338 0.1732 0.2644; 0.5045 0.4088 0.2644; 0.5106 0.2456 0.5009; 0.3306 0.4944 0.0202; 0.5007 0.7599 0.9987; 0.5076 0.9255 0.2572; 0.5079 0.7572 0.5045; 0.5008 0.9167 0.7466; 0.8410 0.2404 0.0062; 0.6670 0.1616 0.2564; 0.6729 0.9974 0.5052; 0.8351 0.2352 0.5007; 0.6746 0.1552 0.7476; 0.8327 0.7614 0.9964; 0.8311 0.9267 0.2534; 0.6706 0.5067 0.5078; 0.8348 0.7544 0.5092; 0.6711 0.6856 0.7492; 0.8391 0.9173 0.7493", "Y": "0.1695 0.4131 0.7539; 0.0012 0.6750 0.2431; 0.8363 0.4044 0.7364; 0.6647 0.5089 0.9867", "Sc": "0.1633 0.7530 0.9773; 0.3248 0.0009 0.0104; 0.4983 0.2484 0.9980; 0.3323 0.9944 0.4804; 0.3305 0.1570 0.7348; 0.4996 0.4156 0.7307; 0.3365 0.6796 0.2387; 0.3308 0.5023 0.4736; 0.3426 0.6722 0.7419; 0.6712 0.9959 0.9910; 0.8308 0.4052 0.2546; 0.6638 0.6776 0.2509", "N": "0.9996 0.0011 0.1932; 0.1653 0.2414 0.2024; 0.9976 0.1588 0.4392; 0.1470 0.4076 0.4461; 0.9987 0.9946 0.6896; 0.1470 0.2309 0.6828; 0.0023 0.1644 0.9457; 0.1674 0.4151 0.9765; 0.0076 0.4859 0.1997; 0.1768 0.7768 0.1795; 0.9981 0.6692 0.4632; 0.1450 0.9099 0.4437; 0.0024 0.5204 0.6889; 0.1525 0.7563 0.7106; 0.9801 0.6548 0.9518; 0.1543 0.9289 0.9336; 0.3333 0.0069 0.2299; 0.5021 0.2472 0.2110; 0.3333 0.1821 0.4549; 0.5190 0.4102 0.4564; 0.3314 0.9806 0.6897; 0.5183 0.2361 0.6896; 0.3176 0.1713 0.9447; 0.4745 0.4166 0.9381; 0.3342 0.4858 0.2192; 0.5015 0.7740 0.1859; 0.3320 0.6910 0.4551; 0.5206 0.9135 0.4434; 0.3381 0.5075 0.6736; 0.5156 0.7619 0.6896; 0.3480 0.6567 0.9626; 0.4902 0.9141 0.9343; 0.6661 0.0048 0.2000; 0.8332 0.2295 0.1962; 0.6696 0.1599 0.4453; 0.8321 0.4117 0.4722; 0.6690 0.9936 0.6992; 0.8370 0.2154 0.6842; 0.6814 0.1709 0.9358; 0.8521 0.4005 0.9629; 0.6545 0.4981 0.2079; 0.8233 0.7747 0.1830; 0.6712 0.6697 0.4575; 0.8331 0.9167 0.4453; 0.6632 0.5241 0.7037; 0.8352 0.7580 0.6969; 0.6669 0.6991 0.9392; 0.8522 0.9168 0.9365"}}, "run_times": ["one phase's search with PET-MAD, and its r²SCAN+rVV10 relaxations in our DFT code, 6 runs (96 atoms): 111 to 291 s each on 8 vCPUs (AMD EPYC, Intel Xeon).", "one route's r²SCAN+rVV10 relaxations and elastic bands in our DFT code, with starts and steps from PET-MAD (96 atoms): 638 s on 8 vCPUs (AMD EPYC).", "r²SCAN+rVV10 single points in our DFT code, with a search for lower electronic states and Bader charges (96 atoms): 1,141 s on 8 vCPUs (Intel Xeon).", "the phases, bands and saddle relaxed again in r²SCAN, in our DFT code, with steps from PET-MAD (96 atoms): 782 s on 8 vCPUs (Intel Xeon).", "r²SCAN single points in our DFT code, with a search for lower electronic states (96 atoms): 818 s on 8 vCPUs (Intel Xeon).", "the phases, bands and saddle relaxed again in PBEsol, in our DFT code, with steps from PET-MAD (96 atoms): 835 s on 8 vCPUs (Intel Xeon).", "PBEsol single points in our DFT code, with a search for lower electronic states (96 atoms): 135 s on 8 vCPUs (Intel Xeon).", "the phases, bands and saddle relaxed again in LDA, in our DFT code, with steps from PET-MAD (96 atoms): 939 s on 8 vCPUs (Intel Xeon).", "LDA single points in our DFT code, with a search for lower electronic states (96 atoms): 118 s on 8 vCPUs (Intel Xeon).", "HSE06 single points in our DFT code, with a search for lower electronic states (96 atoms): 1,160 s on 16 vCPUs (Intel Xeon)."]}